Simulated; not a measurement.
{"formula": "Rb4Mg3H10", "space_group": "Cmce", "property": "point defect", "of": {"defect": "Cu on Mg's site", "site": ["Mg", "8f", 0, 0.1239, 0.844]}, "method": {"name": "DD-RSH-CAM supercell at one k-point, with the atoms held where r²SCAN left them after a search in PBEsol, and corrected for its size", "program": "VASP 6.6.1, with our DFT code for the band gap and the permittivities, and pydefect 0.10.1 for the correction", "known_error": "Only four levels of V to Ni in semiconductors were checked, which were 0.5 eV from measured ones on average and up to 1.2."}, "notes": ["Where Cu has a partly filled d or f shell, its levels are less sure, since its structures and spins come from semilocal functionals, and a hybrid too can misplace such a shell.", "The remaining notes are on the crystal's structure and ground state.", "The gap in r²SCAN is typically 20 to 30% too narrow, by our tests."], "caution": "Some of these results are doubtful; see the notes after them.", "values": {"host_band_gap_eV": 6.06, "stable_charges": [3, 2, 1, 0, -1], "further_charges_may_be_stable": true, "transition_levels": [{"charges": "+3/+2", "above_valence_band_eV": 1.13, "below_conduction_band_eV": 4.94}, {"charges": "+2/+1", "above_valence_band_eV": 1.86, "below_conduction_band_eV": 4.2}, {"charges": "+1/0", "above_valence_band_eV": 2.84, "below_conduction_band_eV": 3.22}, {"charges": "0/-1", "above_valence_band_eV": 3.82, "below_conduction_band_eV": 2.25}]}, "structure": {"cell": {"a": 6.004, "b": 14.091, "c": 13.393}, "sites": [["Rb", "8f", 0, 0.04, 0.3611], ["Rb", "8f", 0, 0.243, 0.1042], ["Mg", "4a", 0, 0, 0], ["Mg", "8f", 0, 0.1239, 0.844], ["H", "8e", 0.25, 0.3856, 0.25], ["H", "8f", 0, 0.0252, 0.1447], ["H", "8f", 0, 0.2426, 0.3554], ["H", "16g", 0.2135, 0.0988, 0.9616]], "relaxed_in": "r²SCAN", "starting_structure": "a calculated one from the Materials Project"}, "ground_state": {"method": "r²SCAN", "program": "our DFT code", "energy_above_hull_meV_per_atom": 0, "magnetic_order": "none"}, "notes_on_the_results": {"notes": ["Charges from +3 to −3 were calculated, in a supercell of 102 atoms whose images lie 11.4 Å apart. There, at one mean-value k-point, away from Γ, VASP relaxed 25 defect structures with PBEsol, and then, with r²SCAN, the best at each charge that the defect held. A relaxation stops, often at its first step in the second functional, once it is predicted to gain under 4 meV more in the first or 8 meV in the second, and that gain is counted. One that runs out of steps may have up to 50 meV left. The size correction (after Kumagai and Oba) uses a static permittivity of 6.8 to 10.8 by axis. Of two sites it is on the one that is lowest at a charge of −1, by 0.09 eV in PBEsol. Its other charges were started only there, and on another site its levels may differ.", "VASP then ran DD-RSH-CAM on five of the defect's structures and on the perfect cell, with the atoms held. Those are the states that were stable in r²SCAN or might become so, with any other spin that lay lowest in PBEsol but that neither of the two could hold, and the hybrid hasn't tested any other charge. The valence-band top is the perfect cell's highest level, moved by r²SCAN's step from its k-point to the true top, and the gap of 6.1 eV is DD-RSH-CAM's by our DFT code. DD-RSH-CAM's share of exact exchange falls from 100% at short range to 34% at long range, which is the inverse of the crystal's electronic permittivity, and is half way between at 0.4 Å.", "As the Fermi level rises through the gap, the defect's charge goes from +3 to +2, then +1, then 0, then −1. (+3/+2) lies 1.13 eV above the valence-band top and 4.94 eV below the conduction-band bottom. (+2/+1) lies 1.86 eV above the valence-band top and 4.20 eV below the conduction-band bottom. (+1/0) lies 2.84 eV above the valence-band top and 3.22 eV below the conduction-band bottom. (0/−1) lies 3.82 eV above the valence-band top and 2.25 eV below the conduction-band bottom.", "Counting from the valence-band top, the study from r²SCAN's energies, in HSE06's gap of 4.5 eV, has (+3/+1) at 0.68 eV; (+1/0) at 2.35 eV; (0/−1) at 2.49 eV. That puts (+3/+1) 3.78 eV, (+1/0) 2.11 eV and (0/−1) 1.97 eV below HSE06's conduction-band bottom.", "At a charge of −1, it has 4 H at 1.63 to 1.79 Å, where Mg had 6 H at 1.89 to 2.11 Å (of which 2 H are now 3.02 to 3.13 Å away), and lies 0.6 Å off the site. At a charge of 0, with one unpaired electron and 90% of the atoms' spin on one Cu, it has 5 H at 1.62 to 1.76 Å, where Mg had 6 H at 1.89 to 2.11 Å (of which 1 H is now 2.81 Å away). At a charge of +1, it has 5 H at 1.60 to 1.72 Å, where Mg had 6 H at 1.89 to 2.11 Å (of which 1 H is now 2.99 Å away), and lies 0.7 Å off the site, and one H atom has moved 1.3 Å towards the defect's site, and two H have formed a bond of 0.82 Å. At a charge of +2, with one unpaired electron and 84% of the atoms' spin on one Cu, it has 6 H at 1.61 to 1.78 Å, where Mg had 6 H at 1.89 to 2.11 Å, and lies 0.4 Å off the site, and one H atom has moved 1.5 Å off its site, and two H have formed a bond of 0.81 Å. At a charge of +3, it has 6 H at 1.55 to 1.92 Å, where Mg had 6 H at 1.89 to 2.11 Å, and lies 0.4 Å off the site, and 2 H atoms have moved 1.9 Å towards the defect's site, and two H have formed a bond of 0.86 Å.", "At a charge of +3, DD-RSH-CAM leaves a force of 1.3 eV/Å, net of any in the perfect cell, on an atom, so that state might gain up to some tenths of an eV by relaxing.", "No charge more positive than +3 was calculated, though it may reach one, so a level may be missing. Each charge's spin was chosen at a k-point that splits degenerate levels, and in PBEsol unless another came close there, so a higher one may be the true one. Only the nearest neighbours are listed, so longer bonds may be left out."]}, "run_times": {"this_property": ["Our DFT code, r²SCAN DFPT permittivity and Born charges with their ground state (34 atoms, 16 k-points, further k-points of its own for the field's response): 23 s on 16 vCPUs (AMD EPYC).", "Our DFT code, RPA@r²SCAN dielectric matrix at one q-point with its ground state (34 atoms, 3 k-points, 2,363 empty bands, 100 eV screening cutoff): 3.0 min on 16 vCPUs (Intel Xeon).", "Our DFT code, DD-RSH-CAM single point (34 atoms, 12 k-points): 92 s on 16 vCPUs (Intel Xeon).", "Our DFT code, DD-RSH-CAM's screened stand-in single point with band energies (34 atoms, 12 k-points, bands at 4 k-points): 3.7 min on 16 vCPUs (Intel Xeon).", "Our DFT code, r²SCAN single point (34 atoms, 16 k-points): 17 s on 4 vCPUs (Intel Xeon).", "Our DFT code, HSE06 single point with band energies (34 atoms, 12 k-points, bands at 4 k-points): 3.0 min on 16 vCPUs (Intel Xeon).", "Our DFT code, r²SCAN single point with band energies (34 atoms, 40 k-points, bands at 4 k-points): 16 s on 16 vCPUs (Intel Xeon).", "Our DFT code, r²SCAN DFPT Γ-point phonons, permittivity and Born charges with their ground state (34 atoms, 16 k-points, further k-points of its own for the field's response): 1.7 min on 16 vCPUs (Intel Xeon).", "pydefect, finite-size charge corrections, 31 runs: 2 to 4 s each on 4 vCPUs (AMD EPYC), summing to 94 s.", "Its runs, timed or not, include those on the perfect crystal, and the semilocal search for the defect's structures."]}}